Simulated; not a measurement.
{"formula": "C12H10Cl2N2O2", "space_group": "P-1", "property": "spin–orbit splittings at the band edges", "method": {"name": "r²SCAN with spin–orbit coupling", "program": "dft", "known_error": "In our tests on 11 semiconductors with no atom heavier than tellurium, r²SCAN's split-off energies were typically 5% under the measured ones (in Carrier and Wei, arXiv:cond-mat/0403409), while its gaps are usually too narrow, and its spin splittings have had only one test against measurement (Sakano et al., arXiv:1205.3005)."}, "notes": ["The bands, and so the gap, were made self-consistent with spin–orbit coupling, with no atom moved.", "The crystal has an inversion, which with time reversal keeps every level twofold, so no band's spins are split.", "Coordinates of k are in the reciprocal axes of the conventional cell.", "The remaining notes are on the crystal's structure and ground state.", "In a crystal of molecules, the gap in r²SCAN+rVV10 was typically 35 to 45% narrower than by G₀W₀ in our tests."], "values": {"r²SCAN_gap_without_the_coupling_eV": 3.46, "r²SCAN_gap_with_the_coupling_eV": 3.46, "valence_top_at": "near k = (0.54, 0.46, 0.04)", "conduction_bottom_at": "zone-boundary point k = (0.5, 0.5, 0.5)", "valence_spin_splitting_meV": 0, "valence_spin_splitting_coefficient_α_eV_Å": 0, "conduction_spin_splitting_meV": 0, "conduction_spin_splitting_coefficient_α_eV_Å": 0}, "structure": {"cell": {"a": 8.01, "b": 8.227, "c": 10.08, "alpha": 77.03, "beta": 84.35, "gamma": 67.74}, "sites": [["C", "2i", 0.0322, 0.2909, 0.4431], ["C", "2i", 0.0381, 0.1503, 0.1576], ["C", "2i", 0.0426, 0.7239, 0.0763], ["C", "2i", 0.0782, 0.811, 0.9485], ["C", "2i", 0.1072, 0.325, 0.8987], ["C", "2i", 0.188, 0.1991, 0.1346], ["C", "2i", 0.2225, 0.2857, 0.0052], ["C", "2i", 0.3006, 0.0624, 0.3558], ["C", "2i", 0.3517, 0.8522, 0.5442], ["C", "2i", 0.4199, 0.8903, 0.4099], ["C", "2i", 0.4245, 0.686, 0.6487], ["C", "2i", 0.4185, 0.2073, 0.6566], ["H", "2i", 0.0105, 0.0802, 0.2569], ["H", "2i", 0.0129, 0.3246, 0.543], ["H", "2i", 0.0712, 0.3905, 0.3703], ["H", "2i", 0.092, 0.7129, 0.5889], ["H", "2i", 0.1371, 0.3892, 0.7979], ["H", "2i", 0.1946, 0.85, 0.9314], ["H", "2i", 0.3497, 0.6999, 0.7444], ["H", "2i", 0.3958, 0.1378, 0.7605], ["H", "2i", 0.4165, 0.5719, 0.615], ["H", "2i", 0.4337, 0.3455, 0.3334], ["O", "2i", 0.3104, 0.1666, 0.2337], ["O", "2i", 0.3082, 0.3545, 0.6064], ["N", "2i", 0.1773, 0.1183, 0.4514], ["N", "2i", 0.2059, 0.9892, 0.5682], ["Cl", "2i", 0.1865, 0.6768, 0.2094], ["Cl", "2i", 0.4124, 0.3407, 0.9759]], "relaxed_in": "r²SCAN+rVV10", "starting_structure": "a measured one from the Crystallography Open Database"}, "ground_state": {"method": "r²SCAN+rVV10", "program": "dft", "energy_above_hull_meV_per_atom": 356, "magnetic_order": "none"}, "notes_on_the_results": {"notes": ["Without the coupling, neither edge is a threefold level that lies clear of the other bands, so no split-off energy is given."]}, "run_times": {"this_property": ["r²SCAN single point, 2 runs (56 atoms): 6 s (18 k-points) and 32 s (75 k-points) on 16 vCPUs.", "r²SCAN single point with band energies, 3 runs (56 atoms, 18 k-points): from 17 s (bands at 15 k-points) to 51 s (bands at 98 k-points) on 16 vCPUs (Intel Xeon), summing to 90 s.", "r²SCAN+SOC single point with band energies (56 atoms, 18 k-points, with a search for the band edges over many further k-points): 44 s on 16 vCPUs (Intel Xeon).", "Together these used 46 vCPU-minutes."]}}